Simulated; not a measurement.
{"formula": "LaHTe", "space_group": "P-6m2", "property": "effective masses", "method": {"name": "r²SCAN without spin–orbit coupling or phonons, as the bare bands' conductivity masses, averaged over each edge's carriers at 300 K", "program": "The DFT code and BoltzTraP2 26.3.1", "known_error": "In our tests against HSE06 with spin–orbit coupling, r²SCAN's mean masses were 8% off for the electrons of 12 semiconductors and 13% off for the holes of nine, which were mostly too light."}, "notes": ["A carrier's mass is the harmonic mean over directions.", "The distance to the next band is the least at one k-point, among the states within 0.1 eV of the edge.", "Spin–orbit coupling on its heavy atoms can change the masses markedly.", "The remaining notes are on the crystal's structure and ground state.", "The gap in r²SCAN is typically 20 to 30% too narrow, by our tests.", "With spin–orbit coupling a gap in r²SCAN is usually too narrow, so it needn't be nearer the real one than the gap without."], "structure": {"cell": {"a": 4.243, "c": 4.446}, "sites": [["La", "1a", 0, 0, 0], ["H", "1c", "1/3", "2/3", 0], ["Te", "1f", "2/3", "1/3", 0.5]], "relaxed_in": "r²SCAN", "starting_structure": "a calculated one from the Open Quantum Materials Database"}, "values": {"electron_mass_mₑ": 0.36, "electron_masses_by_direction_mₑ": {"in the ab plane": 0.29, "along c": 0.71}, "electron_density_of_states_mass_mₑ": 0.37, "effective_density_of_conduction_states_at_300_K_per_cm3": 5.7e+18, "conduction_bottom_at": "Γ", "distance_to_the_next_conduction_band_eV": 1.16, "hole_mass_mₑ": 0.63, "hole_masses_by_direction_mₑ": {"in the ab plane": 0.45, "along c": 3.2}, "hole_density_of_states_mass_mₑ": 0.8, "effective_density_of_valence_states_at_300_K_per_cm3": 1.8e+19, "valence_top_at": "A", "distance_to_the_next_valence_band_eV": 0.06}, "ground_state": {"method": "r²SCAN", "program": "dft", "energy_above_hull_meV_per_atom": 0, "magnetic_order": "none"}, "run_times": {"this_property": ["r²SCAN single point with band energies, 6 runs (3 atoms, 135 k-points): from 5 s (bands at 70 k-points) to 8 s (bands at 320 k-points) on 4 vCPUs, summing to 39 s.", "BoltzTraP2, band interpolation and Boltzmann transport (3 atoms, 4 bands, 485 irreducible k-points): 62 s on 4 vCPUs (AMD EPYC).", "Together these used 6.7 vCPU-minutes."]}}